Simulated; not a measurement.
{"formula": "V4Zn5", "space_group": "I4/mmm", "property": "a calculation that gave no result", "of": {"calculation": "a search for hops in a learned potential", "settings": {"ion": "Zn", "by": "interstitial"}}, "method": {"name": "a search for hops in a learned potential, for the crystal as relaxed in r²SCAN", "program": "UPET 0.3.1, and the DFT code"}, "caution": "The crystal's structure or ground state is in some doubt; see the notes after the results.", "structure": {"cell": {"a": 8.727, "c": 3.244}, "sites": [["V", "8i", 0.3421, 0, 0], ["Zn", "2a", 0, 0, 0], ["Zn", "8h", 0.3304, 0.3304, 0]], "relaxed_in": "r²SCAN", "starting_structure": "a calculated one from the Materials Project"}, "ground_state": {"method": "r²SCAN", "program": "dft", "energy_above_hull_meV_per_atom": 17, "magnetic_order": "antiferromagnetic"}, "notes_on_the_results": {"notes": ["No barrier is given for interstitial Zn in all three directions, since the search in the learned potential failed to reach the saddle of a hop that may decide the barrier. So DFT had no sound path to calculate. The search ran in the learned potential PET-OMat, in a supercell of 45 atoms that repeats every 8.7 Å, with the crystal's lattice held. The interstitial and its saddles were then relaxed again in a cell of 225 atoms (16.0 Å), whose energies are given. The interstitial can rest in several forms. Form A is at (0.03, 0.03, 0.50), with 6 Zn at 2.26 to 2.54 Å and 8 V at 3.13 to 3.65 Å. Form B, which is as low, is a pair of Zn atoms 2.21 Å apart that share one Zn1 site. Form C, which is 0.72 eV higher, is a pair of Zn atoms 2.18 Å apart that share one Zn1 site. Energies are counted from the interstitial's lowest form. The interstitial's lowest hops are one from form A to form B, of 1.03 Å, with its saddle at 0.00 eV; one from form A to form C, in which 2 atoms move together, by 1.98 and 1.08 Å, at 0.95 eV (0.72 in the smaller cell); one from form B to form C, in which 4 atoms move together, by 4.04, 2.84, 1.08 and 1.03 Å, at 1.11 eV; one from form A to form B, in which 3 atoms move together, by 4.06, 1.95 and 1.03 Å, at 1.11 eV; one from form A to form B, in which 3 atoms move together, by 4.04, 1.73 and 1.03 Å, at 1.11 eV. Of 30 candidate hops, 23 were followed to a saddle, and 15 of those proved to be several hops in a row. The search dropped 4 of the 30 beforehand, for lying over about 5 eV halfway or for sliding to another resting place. As the potential relaxes them, without DFT, the hops that it followed to a saddle cross the crystal in all three directions at 1.11 eV, which is at best an upper limit. That figure doesn't count as a value. As the potential relaxes it, a form of the interstitial has equivalent places 0.7 Å apart, which the search counts as one. No saddle was sought for the step between them, so if the path needs that step, the barrier may be higher. Halfway along, and roughly relaxed by the potential in the smaller cell, one hop whose saddle wasn't reached lies at 0.84 eV. The search broke down there, so that is no result. Every barrier, place, length and energy here, but the perfect crystal's, comes from structures that the learned potential relaxed and DFT didn't. Fixed settings of the search for hops, unless a run says otherwise: BFGS relaxes the defect's forms to 0.015 eV/Å or for 150 steps, whichever comes first. Each hop is first relaxed halfway along, in up to 5 of the roomiest ways past the atoms in between. Only hops that may bear on a barrier, and a few more, get a band, by one of those ways. Another way gets one only if its middle lies below that band's top, so a lower way can be missed. A band starts with 5 to 9 images between its ends, and has springs of 1 eV/Å² and the improved tangent. FIRE moves it to 0.3 eV/Å or for 25 steps, and then, with its top image climbing and looser limits for the others, to 0.04 eV/Å or for 80 steps. A band that passes a resting place is split there. A top image that hasn't settled is then moved on its own, by BFGS. A hop is given up if its ends relax to other places, if over 0.12 eV/Å is left on its top image, or if an atom jumps over 2.2 Å between images. In a larger cell BFGS relaxes each form and saddle to 0.01 eV/Å or for 110 steps, with a saddle kept from moving along its unstable mode, or along its band if none is found. It counts as lost there if its fastest atom's distance to one of its 4 nearest neighbours changes by over 0.3 Å. Any band still running 120 minutes into the search is stopped, and so is any relaxation at 180 minutes. Fixed settings of the denser bands in PET-OMat: up to 12 hops that still have no saddle, and may decide the easiest path or the barrier that was asked for, get such bands from two starts, and keep the lower. Those have 7 to 35 images between their ends, whatever number the run has set, and springs of 5 eV/Å². FIRE moves them whole for up to 250 steps, and only then do their top images climb, by BFGS. They are given up 220 minutes into the search, and in this potential the search's other two limits on time are 180 minutes longer than usual. In the supercell the potential has 0.03 eV for the saddle that limits its own easiest path, and on the same structures, with no atom moved, a second potential, MACE-MPA-0, has −0.01 eV.", "The remaining notes are on the crystal's structure and ground state.", "DFT often gives a metal weak moments that the real one lacks, so this one's may not be real."]}, "run_times": {"this_calculation": ["The learned potential PET-OMat, relaxations and nudged elastic bands for an interstitial's hops, then single points of the smaller cell in MACE-MPA-0 (46 atoms, at least 23 paths, minima and saddles relaxed again with 226 atoms): 97 min on 16 vCPUs (AMD EPYC)."]}}